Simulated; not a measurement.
{"formula": "AgTeO2F", "space_group": "P2_1/m", "property": "Bader charges", "method": {"name": "r²SCAN+rVV10, with Bader's analysis of the density", "program": "our DFT code", "known_error": "In our tests on over 100 crystals, our DFT code's and VASP's mean charges of an element differed by 0.01 e in the median, and by about 0.3 e at most, in perchlorates, where our DFT code's match a calculation with all the electrons."}, "notes": ["Sites are numbered by element in the order of the structure's list, and are given only where an element's atoms differ by 0.05 e or more.", "A Bader charge is not an oxidation state: in a salt it's usually smaller, and in an alloy it also counts how the atoms share the space.", "Our own script averages the atoms' charges, and gives any maximum of the density on a bond between two like atoms of a non-metal or metalloid to those atoms.", "The values leave out spin–orbit coupling.", "The remaining notes are on the crystal's structure and ground state.", "r²SCAN+rVV10 puts Cu's and Ag's filled d levels too high, so such a compound's gap is typically 0.8 to 1.5 eV too narrow, and can close."], "caution": "The crystal's structure or ground state is in some doubt; see the notes after the results.", "values": {"mean_charges_e": {"Ag": 0.76, "Te": 2.38, "O": -1.19, "F": -0.76}, "charges_of_unlike_sites_e": {"O1": -1.25, "O2": -1.14}, "mean_basin_volumes_Å3": {"Ag": 19.6, "Te": 17.7, "O": 13.1, "F": 14.7}}, "structure": {"cell": {"a": 5.474, "b": 4.066, "c": 7.017, "beta": 89.06}, "sites": [["Ag", "2e", 0.2242, 0.25, 0.118], ["Te", "2e", 0.2032, 0.25, 0.6109], ["O", "2e", 0.897, 0.25, 0.4299], ["O", "2e", 1.0034, 0.25, 0.8223], ["F", "2e", 0.4886, 0.25, 0.8188]], "relaxed_in": "r²SCAN+rVV10", "starting_structure": "a calculated one from the Alexandria database"}, "ground_state": {"method": "r²SCAN+rVV10", "program": "our DFT code", "energy_above_hull_meV_per_atom": 134, "magnetic_order": "none"}, "notes_on_the_results": {"notes": ["The remaining notes are on the crystal's structure and ground state.", "The crystal's strongest bonds, judged by their lengths, formed layers before its relaxation, and now form a three-dimensional network."]}, "run_times": {"this_property": ["Our DFT code, r²SCAN+rVV10 single point with Bader charges (10 atoms, 240 k-points): 25 s on 4 vCPUs (AMD EPYC)."]}}